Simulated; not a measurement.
{"formula": "Rb4SnSiSe6", "space_group": "P1", "property": "Bader charges", "method": {"name": "r²SCAN+rVV10, with Bader's analysis of the density", "program": "our DFT code", "known_error": "In our tests on over 100 crystals, our DFT code's and VASP's mean charges of an element differed by 0.01 e in the median, and by about 0.3 e at most, in perchlorates, where our DFT code's match a calculation with all the electrons."}, "notes": ["Sites are numbered by element in the order of the structure's list, and are given only where an element's atoms differ by 0.05 e or more.", "A Bader charge is not an oxidation state: in a salt it's usually smaller, and in an alloy it also counts how the atoms share the space.", "Our own script averages the atoms' charges, and gives any maximum of the density on a bond between two like atoms of a non-metal or metalloid to those atoms.", "The values leave out spin–orbit coupling.", "The remaining notes are on the crystal's structure and ground state.", "The gap in r²SCAN+rVV10 is typically 20 to 30% too narrow, by our tests."], "structure": {"cell": {"a": 7.11, "b": 7.703, "c": 8.907, "alpha": 73.39, "beta": 70.14, "gamma": 65.38}, "sites": [["Rb", "1a", 0, 0, 0], ["Rb", "1a", 0.1776, 0.3966, 0.2581], ["Rb", "1a", 0.4266, 0.7525, 0.4467], ["Rb", "1a", 0.7414, 0.6563, 0.8164], ["Sn", "1a", 0.7145, 0.1483, 0.4442], ["Si", "1a", 0.4498, 0.2631, 0.8177], ["Se", "1a", 0.257, 0.5683, 0.8531], ["Se", "1a", 0.3382, 0.1781, 0.6342], ["Se", "1a", 0.4657, 0.0328, 0.0365], ["Se", "1a", 0.701, 0.4028, 0.2023], ["Se", "1a", 0.796, 0.2497, 0.6629], ["Se", "1a", 0.9242, 0.8082, 0.4091]], "relaxed_in": "r²SCAN+rVV10", "starting_structure": "a calculated one from the Open Quantum Materials Database"}, "values": {"mean_charges_e": {"Rb": 0.82, "Sn": 1.25, "Si": 2.2, "Se": -1.12}, "charges_of_unlike_sites_e": {"Se1": -1.31, "Se2": -1.04, "Se3": -1.31, "Se4": -0.99, "Se5": -1.06, "Se6": -1.01}, "mean_basin_volumes_Å3": {"Rb": 29.8, "Sn": 21.6, "Si": 8.8, "Se": 43.5}}, "ground_state": {"method": "r²SCAN+rVV10", "program": "our DFT code", "energy_above_hull_meV_per_atom": 5, "magnetic_order": "none"}, "run_times": {"this_property": ["Our DFT code, r²SCAN+rVV10 single point with Bader charges (12 atoms, 120 k-points): 45 s on 16 vCPUs (Intel Xeon)."]}}